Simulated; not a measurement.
{"formula": "BaPdAs", "space_group": "P-6m2", "property": "plasma frequency and Fermi velocity", "method": {"name": "r²SCAN+rVV10", "program": "The DFT code and BoltzTraP2 26.3.1", "known_error": "In our tests on 28 metals, its plasma frequencies missed the measured ones by 13% in the median and were mostly too high, most of all in the magnets Fe and FeSn, at 1.7 and 2.6 times the measured."}, "notes": ["BoltzTraP2 interpolated the bands from 480 irreducible k-points. The sums over the Fermi surface are at 300 K, without spin–orbit coupling. The plasma frequency is Drude's, unscreened. All electrons are taken to have one mean free path λ, which isn't calculated. Correlations that make electrons heavier are left out."], "structure": {"cell": {"a": 4.339, "c": 4.744}, "sites": [["Ba", "1a", 0, 0, 0], ["Pd", "1d", "1/3", "2/3", 0.5], ["As", "1f", "2/3", "1/3", 0.5]], "relaxed_in": "r²SCAN+rVV10", "starting_structure": "a calculated one from the Materials Project"}, "values": {"plasma_frequency_eV": 4.34, "rms_fermi_velocity_1e5_m_per_s": 6.24, "resistivity_times_mean_free_path_1e-16_ohm_m2": 17.9, "lowest_plasma_frequency_eV": 1.25, "highest_plasma_frequency_eV": 5.24, "resistivity_times_mean_free_path_along_best_axis_1e-16_ohm_m2": 12.7, "resistivity_times_mean_free_path_along_worst_axis_1e-16_ohm_m2": 104}, "ground_state": {"method": "r²SCAN+rVV10", "program": "dft", "energy_above_hull_meV_per_atom": 0, "magnetic_order": "none"}, "notes_on_the_results": {"notes": ["The plasma frequency is 5.24 eV in the ab plane and 1.25 along c, with a root mean square of 4.34.", "The resistivity times λ is 12.7 × 10⁻¹⁶ Ω m² in the ab plane and 104 along c, with a harmonic mean of 17.9."]}, "run_times": {"this_property": ["r²SCAN+rVV10 single point with band energies, 5 runs (3 atoms, 9×9×9 k-mesh): from 15 s (bands at 96 k-points) to 22 s (bands at 320 k-points) on 4 vCPUs (Intel Xeon), summing to 99 s.", "BoltzTraP2, band interpolation and Boltzmann transport, 3 runs (3 atoms, 2 bands): from 6 s (96 irreducible k-points) to 7 s (480 irreducible k-points) on 4 vCPUs (AMD EPYC), summing to 20 s.", "Together these used 7.9 vCPU-minutes."]}}